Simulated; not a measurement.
{"formula": "Ag4V2O7", "space_group": "Pbca", "property": "a calculation that gave no result", "of": "relaxed structure and ground state", "method": {"name": "PBE", "program": "VASP 6.6.1", "in_general": "The crystal is relaxed with density functional theory in VASP, a plane-wave PAW code, using PBE, a GGA functional, with spin. DFT starts from a learned potential's guess (PET-MAD or PET-OMat) where that lies near the starting structure, and from the starting structure too where the guess goes far. A few collinear magnetic orders are tried wherever a moment survives, and the relaxation keeps the starting symmetry unless such an order lowers it. All this is at 0 K, for perfectly ordered crystals, without zero-point energy, spin–orbit coupling, a Hubbard U or long-range dispersion forces. VASP gives the energies, forces and stresses, and our own optimiser moves the atoms and the cell, with the stress corrected for the finite cutoff."}, "notes": ["Its times may leave out other runs that it had begun."], "structure": {"relaxed_in": null, "starting_structure": "a measured one from the Crystallography Open Database", "before_relaxation": {"space_group": "Pbca", "cell": {"a": 10.89, "b": 13.925, "c": 18.82}, "sites": [["Ag", "8c", 0.0009, 0.1409, 0.0898], ["Ag", "8c", 0.0018, 0.6235, 0.9165], ["Ag", "8c", 0.0091, 0.1146, 0.4176], ["Ag", "8c", 0.009, 0.1303, 0.9141], ["Ag", "8c", 0.2228, 0.1011, 0.6733], ["Ag", "8c", 0.2485, 0.1221, 0.3294], ["Ag", "8c", 0.2493, 0.1295, 0.8355], ["Ag", "8c", 0.2488, 0.1576, 0.161], ["V", "8c", 0.0142, 0.7493, 0.743], ["V", "8c", 0.0174, 0.0166, 0.2421], ["V", "8c", 0.2451, 0.0032, 0.9981], ["V", "8c", 0.2446, 0.7291, 0.5012], ["O", "8c", 0.01, 0.0818, 0.7089], ["O", "8c", 0.032, 0.622, 0.2105], ["O", "8c", 0.065, 0.5067, 0.3347], ["O", "8c", 0.085, 0.74, 0.324], ["O", "8c", 0.095, 0.6945, 0.6786], ["O", "8c", 0.127, 0.6926, 0.0009], ["O", "8c", 0.132, 0.0846, 0.0049], ["O", "8c", 0.144, 0.2381, 0.7584], ["O", "8c", 0.159, 0.5031, 0.0694], ["O", "8c", 0.168, 0.232, 0.4251], ["O", "8c", 0.168, 0.6114, 0.5003], ["O", "8c", 0.172, 0.0289, 0.2271], ["O", "8c", 0.172, 0.2333, 0.5783], ["O", "8c", 0.179, 0.5078, 0.9175]]}}, "notes_on_the_results": {"notes": ["It was stopped before it finished."]}, "run_times": {"this_calculation": ["The learned potential PET-OMat, first guess at the structure, which DFT may not use (208 atoms): 1.9 min on 4 vCPUs (AMD EPYC).", "VASP, PBE single point, unfinished (208 atoms, 2 k-points, spin-polarised, light settings): 10 h on 32 vCPUs (AMD EPYC).", "VASP, PBE single point (208 atoms, 2 k-points, spin-polarised, light settings): 5.3 h on 32 vCPUs (AMD EPYC).", "The learned potential PET-OMat, finite-difference Hessian to precondition DFT's relaxation (208 atoms): 2.1 min on 4 vCPUs (AMD EPYC).", "VASP, PBE relaxation, unfinished (208 atoms, 2 k-points): 5.0 h on 32 vCPUs (AMD EPYC).", "Together these used 648 vCPU-hours."]}}